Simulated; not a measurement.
{"material": "amorphous Ni₇₀Pd₃₀", "nominal_atomic_percent": {"Ni": 70.0, "Pd": 30.0}, "how_its_cells_were_made": "The learned potential PET-MAD-S 1.6 cooled 6 melts of about 100 atoms (starting temperature 1500 to 1700 K) at 13 to 110 K/ps, with its pressure corrected to DFT's, to 45% of their starting temperature, and then to 300 K in a few ps. VASP, in r²SCAN at one k-point, without spin, then relaxed each glass's atoms and volume at 0 K. So fast a quench leaves more disorder than a real glass has, and the composition may really crystallise or unmix.", "cell": "Number 6 of 6. One cell's values scatter about the glass's.", "atoms_in_the_cell": {"Ni": 70, "Pd": 30}, "structure": {"method": "A learned potential's quench, relaxed in r²SCAN by VASP.", "cubic_cell_side_angstrom": 10.641, "positions_angstrom": {"Ni": [[6.96, 0.35, 5.99], [4.13, 7.86, 6.04], [4.58, 1.85, 3.94], [5.63, 9.64, 9.53], [1.84, 3.32, 1.05], [2.74, 1.02, 0.58], [5.06, 0.83, 0.22], [9.4, 5.43, 2.96], [2.68, 6.47, 7.95], [6.47, 10.45, 3.72], [0.36, 5.26, 1.08], [2.25, 1.83, 2.76], [4.91, 7.49, 10.36], [3.5, 9.43, 0.31], [7.41, 10.57, 0.24], [0.44, 9.79, 5.17], [8.66, 0.57, 4.33], [9.06, 4.59, 7.11], [1.73, 10.17, 2.23], [1.12, 3.24, 4.58], [9.36, 7.47, 1.76], [3.69, 3.0, 10.08], [9.34, 0.15, 6.58], [6.51, 5.73, 9.65], [5.14, 10.0, 7.29], [7.86, 9.28, 2.35], [0.54, 0.03, 8.11], [1.1, 9.71, 10.46], [0.73, 1.34, 6.12], [6.21, 1.45, 2.14], [4.22, 2.63, 1.68], [1.36, 5.54, 3.23], [0.26, 1.08, 3.74], [9.67, 9.14, 9.11], [5.31, 8.37, 3.55], [5.72, 9.27, 1.33], [4.59, 5.59, 7.08], [8.62, 9.07, 5.0], [9.63, 9.53, 0.75], [5.65, 4.13, 0.49], [10.11, 4.71, 9.23], [8.28, 6.88, 6.01], [4.12, 10.6, 2.51], [7.89, 3.86, 9.09], [2.54, 7.25, 10.29], [0.44, 1.11, 1.14], [3.47, 3.67, 7.77], [4.64, 1.37, 8.63], [6.39, 8.65, 5.59], [0.3, 6.22, 7.67], [3.04, 2.63, 5.54], [4.95, 1.59, 6.35], [9.53, 0.67, 9.91], [3.8, 7.82, 1.84], [6.88, 2.2, 4.31], [3.07, 3.89, 3.44], [4.58, 10.21, 5.02], [3.71, 8.49, 8.54], [1.33, 8.43, 8.42], [10.14, 9.69, 2.95], [10.03, 8.4, 6.87], [2.84, 10.6, 9.11], [4.22, 5.39, 9.45], [6.82, 5.22, 7.25], [7.04, 2.32, 0.09], [5.85, 6.33, 5.25], [5.63, 3.55, 8.69], [5.13, 3.87, 5.57], [2.61, 1.54, 7.48], [2.48, 0.55, 4.59]], "Pd": [[1.55, 7.48, 5.97], [1.21, 2.09, 9.5], [7.64, 7.16, 3.62], [7.09, 1.01, 8.64], [7.66, 4.68, 4.79], [3.4, 5.32, 1.27], [8.47, 5.48, 0.49], [10.46, 5.3, 5.28], [3.82, 6.33, 3.79], [1.83, 4.82, 9.65], [5.48, 4.32, 3.14], [0.96, 3.69, 7.23], [9.56, 2.97, 0.15], [8.74, 1.09, 1.97], [2.6, 9.85, 6.66], [1.28, 7.73, 1.8], [2.6, 5.1, 5.7], [7.77, 3.58, 2.22], [9.54, 2.19, 7.98], [7.17, 2.8, 6.73], [8.58, 6.71, 8.46], [6.08, 6.48, 1.64], [10.4, 7.54, 4.06], [10.48, 3.27, 2.58], [9.42, 2.73, 5.21], [5.87, 7.48, 7.95], [10.62, 7.14, 10.16], [7.56, 8.08, 10.52], [7.72, 9.25, 7.67], [2.7, 8.74, 3.97]]}}, "density": {"method": "The volume that VASP's r²SCAN gave after the learned potential's quench.", "known_error": "Against 31 measured amorphous metals it was 3% high on average, and its root-mean-square error in a change was 9%.", "g_per_cm3": 10.1}, "resistivity": {"method": "Calculated by the Kubo–Greenwood formula, in r²SCAN without spin, by our plane-wave PAW DFT code, at 500 eV on a shifted 3×3×3 mesh. The formula's delta function is broadened to a half-width of 0.1 eV at 1/e of its height. The conductivity is averaged over the axes. The structure is VASP's relaxed one, with no thermal motion, so the temperature enters only by the Fermi function. Spin–orbit coupling, localisation beyond the cell, and a real sample's impurities, voids and surfaces are left out.", "known_error": "It narrowly missed our bar on 93 measured amorphous metals with under 40% of Mn, Fe and Co. It was about 10% low on average, and the root-mean-square error of the logarithm was 26% (32% among films), against 53% for one constant. By a split made afterwards, the 71 that are based on transition metals give 21% against 28%, with 83% of clearly different pairs in the right order, where our bar is 85%. All ten that measure over 300 µΩ cm came out at 0.4 to 0.7 of that. Only one of the 93 held nitrogen, and none was a boride or phosphide of an early transition metal.", "cautions": ["Some of these results are doubtful; see the notes after them."], "at_300_k_microohm_cm": 60.0, "at_other_broadenings_microohm_cm": {"0.05 eV": 58.3, "0.2 eV": 68.1, "0.4 eV": 89.4}, "notes_on_the_results": {"cautions": ["Among the 16 checked alloys that were calculated at under 100 µΩ cm, one constant did nearly as well as this method (27% against 24%), and so good a conductor can need a larger cell."]}}, "density_of_states": {"method": "Our sums over the same levels, in r²SCAN without spin, by our plane-wave PAW DFT code, each broadened by exp(−x²/s²) with s = 0.15 eV, and counting both spins.", "known_error": "It wasn't checked against measurements. A measured Sommerfeld coefficient is larger than the bare one, by the electrons' coupling to vibrations and spins.", "at_the_fermi_level_per_ev_and_atom": 2.5}, "run_times": ["r²SCAN ground state and Kubo–Greenwood sums in our DFT code (100 atoms): 244 s on 16 vCPUs (AMD EPYC)."]}